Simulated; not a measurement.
{"formula": "KCO2N5", "space_group": "P2_1/c", "property": "electronic permittivity and Born charges", "method": {"name": "HSE06 perturbation theory, with the ions held, on the structure from r²SCAN", "program": "dft", "known_error": "In our tests of HSE06 on 19 crystals without moments, the electronic permittivity was typically 2% from the measured one, and at worst 35% too low."}, "notes": ["The indices and the reflectance, at normal incidence, hold well below the gap and above the vibrations, and the polarisability is by Clausius and Mossotti's relation. A single permittivity is a mean over directions, and the single index and the reflectance follow from the mean electronic permittivity. The principal indices are listed lowest first, and the birefringence is their spread.", "Tensors have x along a and y in the plane of a and b, and a Born tensor is that of the atom at its site's listed position, with a row for each direction of the field. An element's sites are numbered in the structure's order.", "The structure's stability wasn't tested in HSE06.", "The remaining notes are on the crystal's structure and ground state.", "The gap in r²SCAN is typically 20 to 30% too narrow, by our tests."], "structure": {"cell": {"a": 4.799, "b": 13.284, "c": 7.979, "beta": 96.53}, "sites": [["K", "4e", 0.159, 0.1351, 0.258], ["C", "4e", 0.4502, 0.6208, 0.7862], ["O", "4e", 0.2216, 0.1338, 0.8972], ["O", "4e", 0.3549, 0.5155, 0.3287], ["N", "4e", 0.1412, 0.6355, 0.948], ["N", "4e", 0.237, 0.7272, 0.9149], ["N", "4e", 0.2749, 0.5668, 0.8679], ["N", "4e", 0.3633, 0.0771, 0.8201], ["N", "4e", 0.4332, 0.7194, 0.8122]], "relaxed_in": "r²SCAN", "starting_structure": "a measured one from the Crystallography Open Database"}, "values": {"electronic_permittivity": 2.43, "refractive_index": 1.56, "principal_refractive_indices": [1.361, 1.606, 1.686], "birefringence": 0.325, "reflectance_below_the_gap": 0.047, "electronic_polarisability_Å3_per_formula_unit": 9.71, "electronic_permittivity_tensor": [[2.47, 0, -0.48], [0, 2.58, 0], [-0.48, 0, 2.22]], "born_charges_e": [{"site": "K", "mean": 1.27, "tensor": [[1.22, 0, -0.1], [-0.02, 1.4, -0.06], [-0.07, -0.05, 1.19]]}, {"site": "C", "mean": -0.07, "tensor": [[-0.25, 0.37, 0.45], [0.35, 0.13, -0.24], [0.42, -0.3, -0.09]]}, {"site": "O1", "mean": -0.98, "tensor": [[-1.13, 0.4, 0.61], [0.37, -0.93, -0.28], [0.63, -0.31, -0.89]]}, {"site": "O2", "mean": -0.99, "tensor": [[-0.63, 0.17, 0.23], [0.16, -1.8, -0.23], [0.18, -0.12, -0.55]]}, {"site": "N1", "mean": -0.35, "tensor": [[-0.48, 0.41, 0.2], [-0.08, -0.15, 0.06], [0.15, -0.31, -0.43]]}, {"site": "N2", "mean": -0.32, "tensor": [[-0.43, -0.06, 0.06], [0.42, -0.15, -0.27], [0.12, 0.11, -0.38]]}, {"site": "N3", "mean": -0.2, "tensor": [[0.11, -0.1, -0.31], [-0.03, -0.72, 0], [-0.23, 0.02, 0.01]]}, {"site": "N4", "mean": 1.86, "tensor": [[1.84, 0.04, -1.16], [0.07, 2.43, -0.17], [-1.16, -0.04, 1.32]]}, {"site": "N5", "mean": -0.21, "tensor": [[-0.24, -0.41, 0.02], [-0.42, -0.21, 0.31], [-0.04, 0.31, -0.18]]}]}, "ground_state": {"method": "r²SCAN", "program": "dft", "energy_above_hull_meV_per_atom": 636, "magnetic_order": "none"}, "run_times": {"this_property": ["HSE06 single point (36 atoms, 6 k-points): 21 s on 16 vCPUs (Intel Xeon).", "HSE06 DFPT permittivity and Born charges with their ground state (36 atoms, 6 k-points, further k-points of its own for the field's response): 74 s on 16 vCPUs (AMD EPYC).", "Together these used 25 vCPU-minutes."]}}